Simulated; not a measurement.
{"formula": "Ca2Pt6GeP", "space_group": "Pmmn", "property": "plasma frequency and Fermi velocity", "method": {"name": "r²SCAN", "program": "The DFT code and BoltzTraP2 26.3.1", "known_error": "In our tests on 28 metals, its plasma frequencies missed the measured ones by 13% in the median and were mostly too high, most of all in the magnets Fe and FeSn, at 1.7 and 2.6 times the measured."}, "notes": ["BoltzTraP2 interpolated the bands from 1632 irreducible k-points. The sums over the Fermi surface are at 300 K, without spin–orbit coupling. The plasma frequency is Drude's, unscreened. All electrons are taken to have one mean free path λ, which isn't calculated. Correlations that make electrons heavier are left out."], "structure": {"origin_choice": 2, "cell": {"a": 5.558, "b": 8.513, "c": 8.039}, "sites": [["Ca", "4e", 0.25, 0.5142, 0.2235], ["Pt", "4e", 0.25, 0.5029, 0.6186], ["Pt", "4f", 0.0019, 0.25, 0.5043], ["Pt", "4f", 0.0052, 0.25, 0.0287], ["Ge", "2a", 0.25, 0.25, 0.7729], ["P", "2b", 0.25, 0.75, 0.7477]], "relaxed_in": "r²SCAN", "starting_structure": "a calculated one from the Alexandria database"}, "values": {"plasma_frequency_eV": 3.52, "rms_fermi_velocity_1e5_m_per_s": 4.55, "resistivity_times_mean_free_path_1e-16_ohm_m2": 19.8, "lowest_plasma_frequency_eV": 3.05, "highest_plasma_frequency_eV": 3.76, "resistivity_times_mean_free_path_along_best_axis_1e-16_ohm_m2": 16.4, "resistivity_times_mean_free_path_along_worst_axis_1e-16_ohm_m2": 25.8}, "ground_state": {"method": "r²SCAN", "program": "dft", "energy_above_hull_meV_per_atom": 60, "magnetic_order": "none"}, "notes_on_the_results": {"notes": ["The plasma frequency is 3.76 eV along b, 3.71 along a and 3.05 along c, with a root mean square of 3.52. On their own k-mesh, these sums have 0.44 states per eV and atom at the Fermi level.", "The resistivity times λ is 16.4 × 10⁻¹⁶ Ω m² along b, 19.4 along a and 25.8 along c, with a harmonic mean of 19.8."]}, "run_times": {"this_property": ["r²SCAN single point with band energies, 12 runs (20 atoms, 128 k-points): from 16 s (bands at 105 k-points) to 2.9 min (bands at 320 k-points) on 16 vCPUs, summing to 14 min.", "BoltzTraP2, band interpolation and Boltzmann transport, 5 runs (20 atoms, 10 bands): from 4 s (48 irreducible k-points) to 16 s (1,632 irreducible k-points) on 4 vCPUs (Intel Xeon), summing to 40 s.", "Together these used 3.7 vCPU-hours."]}}